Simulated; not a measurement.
{"formula": "Cd2SeS", "space_group": "I-42d", "property": "Raman spectrum", "method": {"name": "harmonic modes at Γ, from force constants by displacements in r²SCAN+rVV10, and Born charges and Raman tensors by perturbation theory in r²SCAN, with Placzek's formula for a powder's areas at 532 nm and 300 K, off resonance", "program": "The DFT code, with our own scripts for the modes, their symmetries and their areas", "known_error": "In our tests on 40 insulators, half of 110 measured Raman lines were met within 1.4%, and nine in ten within 7%; the line of largest area was the one that is measured strongest in 8 of 10 crystals (whose spectra we took from memory), and no efficiency was set against a measured one."}, "notes": ["Strongest means of largest area. Widths aren't calculated, and a narrow line may stand taller.", "Only a few kinds of bond are examined in naming a mode's motion, so it may also stretch others.", "Stability away from Γ wasn't calculated.", "The remaining notes are on the crystal's structure and ground state.", "The gap in r²SCAN+rVV10 is typically 20 to 30% too narrow, by our tests."], "caution": "Some of these results are doubtful; see the notes after them.", "structure": {"cell": {"a": 5.976, "c": 11.94}, "sites": [["Cd", "8d", 0.2646, 0.25, 0.125], ["Se", "4a", 0, 0, 0], ["S", "4b", 0, 0, 0.5]], "relaxed_in": "r²SCAN+rVV10", "starting_structure": "a calculated one from the Alexandria database"}, "values": {"lines_allowed_by_symmetry": 13, "strongest_line_cm-1": 173, "strongest_line_percent_of_area": 21, "strongest_line_efficiency_1e-9_per_cm_per_sr": 59, "total_efficiency_1e-9_per_cm_per_sr": 280, "lines": [{"frequency_cm-1": 43, "symmetry": "E", "area_percent_of_strongest": null, "kinetic_energy_and_motion": "Cd 77%, Se 20%"}, {"frequency_cm-1": 57, "symmetry": "E", "area_percent_of_strongest": 35, "kinetic_energy_and_motion": "Cd 87%"}, {"frequency_cm-1": 65, "symmetry": "B1", "area_percent_of_strongest": 2, "kinetic_energy_and_motion": "Cd 79%, Se 17%"}, {"frequency_cm-1": 66, "symmetry": "B2", "area_percent_of_strongest": "<1", "kinetic_energy_and_motion": "Cd 82%"}, {"frequency_cm-1": 133, "symmetry": "A1", "area_percent_of_strongest": 87, "kinetic_energy_and_motion": "Cd 100%"}, {"frequency_cm-1": 173, "symmetry": "B2", "area_percent_of_strongest": 46, "kinetic_energy_and_motion": "Se 62%, Cd 36%; stretches Cd–Se"}, {"frequency_cm-1": 173, "symmetry": "E", "area_percent_of_strongest": 100, "kinetic_energy_and_motion": "Se 71%, Cd 28%; stretches Cd–Se"}, {"frequency_cm-1": 184, "symmetry": "B1", "area_percent_of_strongest": 11, "kinetic_energy_and_motion": "Se 83%, Cd 17%; stretches Cd–Se"}, {"frequency_cm-1": 187, "symmetry": "E", "area_percent_of_strongest": 7, "kinetic_energy_and_motion": "Se 76%, Cd 22%; stretches Cd–Se"}, {"frequency_cm-1": 257, "symmetry": "E", "area_percent_of_strongest": 85, "kinetic_energy_and_motion": "S 88%; stretches Cd–S"}, {"frequency_cm-1": 261, "symmetry": "B2", "area_percent_of_strongest": 42, "kinetic_energy_and_motion": "S 82%; stretches Cd–S"}, {"frequency_cm-1": 278, "symmetry": "E", "area_percent_of_strongest": 51, "kinetic_energy_and_motion": "S 88%; stretches Cd–S"}, {"frequency_cm-1": 282, "symmetry": "B1", "area_percent_of_strongest": 8, "kinetic_energy_and_motion": "S 95%; stretches Cd–S"}], "optical_modes_by_where_symmetry_allows_them": {"Raman": "A1 + 3B1", "Raman and infrared": "3B2 + 6E", "neither Raman nor infrared": "2A2"}, "mean_electronic_permittivity": 6.0}, "ground_state": {"method": "r²SCAN+rVV10", "program": "dft", "energy_above_hull_meV_per_atom": 4, "magnetic_order": "none"}, "notes_on_the_results": {"notes": ["Its lines under 50 cm⁻¹ aren't counted among the strongest, in the shares or in the efficiencies. They lie close to the laser's own line, and their areas go nearly as the inverse square of an unsure frequency. As calculated, and in percent of the strongest line above 50 cm⁻¹, the area is 14 at 43 cm⁻¹.", "The line at 133 cm⁻¹ is 87% as strong as the strongest, so a small error could make them change places.", "A spectrum might not resolve the strongest and the line at 173.0 cm⁻¹. As one line, they would have an efficiency of 85.9 × 10⁻⁹ per cm and steradian, but only vibrations that symmetry makes equal count as one line here.", "With a least direct gap of only 1.24 eV in r²SCAN+rVV10, the Raman strengths are rough, and in our test a gap of 1.2 eV gave ZnO the wrong strongest line. They grow fast as a gap narrows, so any error in the gap shows in them, and a laser of 2.33 eV that is near the real gap, or above it, gives other strengths, by resonance.", "Polar modes are given at their transverse frequencies, with only the Raman area that is scattered within about 15 cm⁻¹ of those. Their longitudinal and oblique waves scatter at other frequencies, up to 290 cm⁻¹, and are left out of the lines, the total and the shares."]}, "run_times": {"this_property": ["r²SCAN+rVV10 finite-difference Γ-point phonons with their ground state (8 atoms, 147 k-points): 59 s on 16 vCPUs (AMD EPYC).", "r²SCAN DFPT permittivity and Born charges with their ground state (8 atoms, 147 k-points, 8×8×8 k-mesh for the density and further k-points of its own for the field's response): 1.9 min on 16 vCPUs (AMD EPYC).", "r²SCAN DFPT Raman tensors and χ⁽²⁾ with their ground state (8 atoms, 4×4×4 k-mesh, 8×8×8 k-mesh for the density and further k-points of its own for the field's response): 4.7 min on 16 vCPUs (AMD EPYC).", "Together these used 2.0 vCPU-hours."]}}